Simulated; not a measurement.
{"subject": "Diffusion of one Mo adatom on TiN(111), with a full layer of O in the places of the next N", "series": ["Adatoms on TiN(111), with a full layer of O in the places of the next N, in which the adatom changes"], "substrate": "The cell has Ti₄₈N₃₆O₂₄ and one adatom, in 10.35 × 10.35 Å at 120°, and is 24.7 Å high. The slab was cut from the bulk crystal, with 7 atomic layers, of which 4 are Ti. The lowest 3 are held at the bulk's places. A held layer of O covers its back. Its lattice constants are r²SCAN+rVV10's. The full, ordered layer is an idealised ending. The clean slab was relaxed in each semilocal method, also from one random shake, which found nothing lower by over 0.02 eV.", "method": {"r²SCAN+rVV10": "Plane-wave PAW in the DFT code, with a cutoff of 570 eV (the middle of a smooth one), 3 × 3 k-points centred on Γ, Gaussian smearing of 0.15 eV extrapolated to zero, and a dipole correction. Spin is collinear, with a free moment. Each site and saddle is converged to 0.03 eV/Å on DFT's own forces, and each saddle's DFT curvature along its path is negative or nearly zero, unless a doubt says otherwise. Forces had an SCF tolerance of 1e-6 eV an atom, which is looser than the default. Each energy had the default, and the program's search for lower electronic states.", "rev-vdW-DF2": "Converged in the same way in the same cell, with a cutoff of 510 eV. r²SCAN+rVV10's points didn't give its barriers, so it had a search of its own, from those paths.", "RPBE": "Converged in the same way in the same cell, with a cutoff of 510 eV. r²SCAN+rVV10's points didn't give its barriers, so it had a search of its own, from those paths.", "search": "The learned potential PET-MAD-S v1.6.0, corrected to this case's 69 r²SCAN+rVV10 points, proposed the structures. From 6 unlike places it found 5 sites and traced 3 paths between sites. Exchange with the surface's atoms isn't covered. Every energy here is DFT's, but which sites a saddle joins, and the stability of each point in other directions, rest on that corrected potential.", "left_out": "The energies have no zero-point or thermal part, and no spin–orbit coupling. The cell is neutral, and the surface has no defects but those named."}, "known_errors": ["Against 87 measured barriers on flat faces, mostly of metals, r²SCAN+rVV10's median error is 26% (0.08 eV), more often too high than too low, which misses our mark of 20%. Between cases that share an adatom or a substrate and differ by over 0.1 eV, it has the right order in 169 of 186 pairs, with a mean error of 47% of the mean difference. The measurements have errors too, and those of different laboratories sometimes differ severalfold. Only 9 of them aren't on metals (Ge(001), Si(001), TiO2(110), graphene), and there the median error is 31% (0.09 eV), or 26% in PBEsol.", "Against 26 measured adsorption energies of metal atoms, nearly all on metals, r²SCAN+rVV10's median error is 26% (0.53 eV; always guessing the measured median gives 15%), and it binds too strongly in 21. That misses our mark of 10%.", "A harder search from other starts, begun on another potential, was made for 19 random cases of this sort (4 slower ones, on the less symmetric faces above all, had not ended, and may do worse). It changed 1 of 18 barriers by over 0.03 eV (+0.12 eV), and 3 more had a value in only one of the searches. Rearranged structures are only met by chance, and it met one over 0.1 eV below the usual search's lowest in 4 of those cases. In one its lowest site was 0.1 eV (3%) lower.", "Thicker or wider slabs of this sort weren't tried with an adatom."], "meanings": "An adsorption energy is from the clean slab and the free atom, and is negative where the atom binds. A barrier for hopping is the highest saddle on the lowest route that was found from the adatom's lowest site to a copy of it, less that site's energy. A structure counts as rearranged, and not as a site, if an atom of the slab has left its place, or if the adatom lies over 2 Å below where it would touch the slab from above (by covalent radii).", "energies_eV": {"barrier for hopping, in the easiest direction": {"r²SCAN+rVV10": 0.871, "rev-vdW-DF2": 1.366, "RPBE": 1.045}, "adsorption energy": {"r²SCAN+rVV10": -2.648, "rev-vdW-DF2": -3.726, "RPBE": -2.508}}, "agreement_between_methods": ["The barrier for hopping spans 0.495 eV among these 3 methods, or 45% of their mean size.", "The adsorption energy spans 1.218 eV among these 3 methods, or 41% of their mean size.", "They agree on the sign of each energy that more than one of them gives."], "rates_per_second": {"about": "At 25, 100, 250 and 400 °C, for crossing one copy of that saddle from the site that its barrier counts from, by transition-state theory with no tunnelling or recrossing. Every method takes r²SCAN+rVV10's prefactors, which treat the adatom alone, on a held slab, as a quantum harmonic oscillator. The prefactors haven't been checked against measurements, and an error of 0.1 eV in a barrier changes a rate 49-fold at 25 °C and 5.6-fold at 400 °C.", "hopping, in the easiest direction": {"prefactor": "1.4e13, 1.4e13, 1.4e13, 1.3e13 (from vibrations of 6.8, 6.8 and 7.4 THz at the site, and 5.1 and 5.1 THz across the saddle)", "r²SCAN+rVV10": "2.7e-2, 2.4e1, 5.5e4, 4.0e6", "rev-vdW-DF2": "1.2e-10, 5.0e-6, 9.4e-1, 7.9e2", "RPBE": "3.1e-5, 1.1e-1, 1.2e3, 2.0e5", "fastest_over_slowest": "2.3e8, 4.8e6, 5.9e4, 5.1e3"}}, "routes_in_r²SCAN+rVV10": {"barrier for hopping, in the easiest direction": "Routes of this height span the whole plane. On the corrected potential one of them has 4 moves, of 0.8, 1.2, 1.2 and 0.8 Å, and advances by (-2.6, 1.5) Å."}, "sites_and_saddles_in_r²SCAN+rVV10": {"lowest site": {"nearest_neighbours_A": "3 O at 1.98, 3 Ti at 2.54", "height_over_the_clean_slab's_outermost_atom_A": 0.93, "most_displaced_atom_of_the_slab": "O, by 0.23 Å", "adatom's_Bader_charge_e": 1.15, "adatom's_Hirshfeld_moment_muB": 0.0, "change_in_the_work_function_eV": -1.26, "atoms_around_the_adatom_A": "Mo 0.00 0.00 0.00; O 0.92 -1.60 -0.73; O -1.84 0.00 -0.73; O 0.92 1.60 -0.73; Ti 1.70 0.00 -1.88; Ti -0.85 1.48 -1.88; Ti -0.85 -1.48 -1.88; N 0.00 0.00 -3.14; O 3.44 0.00 -0.91; O -1.72 2.97 -0.91; O -1.72 -2.98 -0.91; Ti 1.74 3.02 -1.86; Ti 1.74 -3.02 -1.86; Ti -3.48 0.00 -1.86"}, "saddle of the hop": {"energy_over_the_lowest_site_eV": 0.871, "nearest_neighbours_A": "2 O at 2.02, 1 O at 2.21, 1 Ti at 2.49", "height_over_the_clean_slab's_outermost_atom_A": 1.35, "most_displaced_atom_of_the_slab": "Ti, by 0.21 Å", "adatom's_Bader_charge_e": 1.32, "adatom's_Hirshfeld_moment_muB": 2.85, "cell's_moment_muB": 3.26, "change_in_the_work_function_eV": -1.54, "adatom's_rough_share_of_the_motion_along_the_path": 0.72, "atoms_around_the_adatom_A": "Mo 0.00 0.00 0.00; O -0.72 -1.47 -1.19; O -0.72 1.47 -1.19; O 1.83 0.00 -1.24; Ti 0.13 0.00 -2.48; O -3.29 0.00 -1.32; Ti -2.48 1.52 -2.29; Ti -2.48 -1.52 -2.29; O 1.84 -2.96 -1.32; O 1.84 2.96 -1.32; Ti 0.11 -3.01 -2.29; Ti 0.11 3.01 -2.29; Ti 2.73 -1.48 -2.28; Ti 2.73 1.48 -2.28; N -1.62 0.00 -3.55; N 1.00 -1.51 -3.55; N 1.00 1.51 -3.55"}, "other site 1": {"energy_over_the_lowest_site_eV": 0.751, "nearest_neighbours_A": "2 O at 2.00, 1 O at 2.64, 1 Ti at 2.84, 2 Ti at 3.25", "height_over_the_clean_slab's_outermost_atom_A": 1.48, "most_displaced_atom_of_the_slab": "O, by 0.17 Å", "adatom's_Bader_charge_e": 1.25, "adatom's_Hirshfeld_moment_muB": 3.53, "cell's_moment_muB": 3.78, "change_in_the_work_function_eV": -1.52, "atoms_around_the_adatom_A": "Mo 0.00 0.00 0.00; O 0.32 -1.47 -1.32; O 0.32 1.47 -1.32; O -2.21 0.00 -1.43; Ti 1.25 0.00 -2.56; Ti -1.42 -1.52 -2.49; Ti -1.42 1.52 -2.49; O 2.92 0.00 -1.47; N -0.52 0.00 -3.66; O -2.25 -2.99 -1.46; O -2.25 2.99 -1.46; Ti 1.20 -3.00 -2.42; Ti 1.20 3.00 -2.42"}}, "in_the_other_searches": {"rev-vdW-DF2": {"lowest site": {"nearest_neighbours_A": "3 O at 1.97, 3 Ti at 2.56", "size_of_the_adatom's_moment_muB": 0.0}, "saddle of the easiest hop": {"nearest_neighbours_A": "1 O at 1.98, 1 O at 1.99, 1 Ti at 2.56", "size_of_the_adatom's_moment_muB": 2.95}}, "RPBE": {"lowest site": {"nearest_neighbours_A": "3 O at 1.98, 3 Ti at 2.58", "size_of_the_adatom's_moment_muB": 0.0}, "saddle of the easiest hop": {"nearest_neighbours_A": "2 O at 2.02, 1 O at 2.43, 1 Ti at 2.63", "size_of_the_adatom's_moment_muB": 3.15}}}, "clean_surface": {"work_function_eV": {"r²SCAN+rVV10": 5.64, "rev-vdW-DF2": 5.91, "RPBE": 5.61}, "top_layer's_d_band_centre_from_the_Fermi_level_eV": {"r²SCAN+rVV10": {"Ti": 0.68}}}, "free_atom": {"moment_muB": {"r²SCAN+rVV10": 6.0, "rev-vdW-DF2": 6.0, "RPBE": 6.0}}, "run_times": ["r²SCAN+rVV10 relaxation of a clean slab (108 atoms): 578 s on 16 vCPUs (AMD EPYC).", "search for sites and paths on the learned potential PET-MAD-S v1.6.0 (109 atoms): 194 s on 8 vCPUs (AMD EPYC).", "r²SCAN+rVV10 single points that steer the search in the DFT code, 5 runs (109 atoms): 142 to 453 s each on 16 vCPUs (AMD EPYC).", "search for sites and paths on the learned potential PET-MAD-S v1.6.0, corrected to the DFT points so far, 14 runs (109 atoms): 170 to 831 s each on 8 vCPUs (AMD EPYC, Intel Xeon).", "r²SCAN+rVV10 points that settle a minimum, and its search for lower states, in the DFT code, 3 runs (109 atoms): 983 to 1,972 s each on 16 vCPUs (AMD EPYC).", "convergence of a site or saddle in the DFT code, with no result as it ran out of memory, 3 runs: 1,687 to 9,244 s each on 16 vCPUs (AMD EPYC).", "r²SCAN+rVV10 points that settle a saddle, and its search for lower states, in the DFT code, 3 runs (109 atoms): 4,066 to 5,696 s each on 32 vCPUs (Intel Xeon).", "r²SCAN+rVV10 points that settle a saddle, and its search for lower states, in the DFT code, 2 runs (109 atoms): 1,172 to 2,318 s each on 16 vCPUs (AMD EPYC).", "r²SCAN+rVV10 single point of a clean slab, with the search for lower states, in the DFT code (108 atoms): 621 s on 16 vCPUs (AMD EPYC).", "r²SCAN+rVV10 states of a free atom in the DFT code (1 atoms): 34 s on 8 vCPUs (AMD EPYC).", "r²SCAN+rVV10 single points for the adatom's vibrations in the DFT code, 2 runs (109 atoms): 600 to 1,125 s each on 16 vCPUs (AMD EPYC, Intel Xeon).", "rev-vdW-DF2 relaxation of a clean slab, 2 runs (108 atoms): 31 to 286 s each on 16 vCPUs (AMD EPYC).", "rev-vdW-DF2 single point of a clean slab, with the search for lower states, in the DFT code (108 atoms): 261 s on 16 vCPUs (AMD EPYC).", "rev-vdW-DF2 states of a free atom in the DFT code (1 atoms): 24 s on 8 vCPUs (AMD EPYC).", "rev-vdW-DF2 points that settle a minimum, and its search for lower states, in the DFT code, 2 runs (109 atoms): 399 to 467 s each on 16 vCPUs (AMD EPYC, Intel Xeon).", "rev-vdW-DF2 points that settle a saddle, and its search for lower states, in the DFT code, 2 runs (109 atoms): 464 to 689 s each on 16 vCPUs (AMD EPYC).", "rev-vdW-DF2 single points that steer the search in the DFT code, 2 runs (109 atoms): 70 to 283 s each on 16 vCPUs (AMD EPYC, Intel Xeon).", "RPBE relaxation of a clean slab, 2 runs (108 atoms): 24 to 261 s each on 16 vCPUs (AMD EPYC).", "RPBE single point of a clean slab, with the search for lower states, in the DFT code (108 atoms): 226 s on 16 vCPUs (AMD EPYC).", "RPBE states of a free atom in the DFT code (1 atoms): 12 s on 8 vCPUs (AMD EPYC).", "RPBE points that settle a minimum, and its search for lower states, in the DFT code, 2 runs (109 atoms): 371 to 673 s each on 16 vCPUs (AMD EPYC).", "RPBE points that settle a saddle, and its search for lower states, in the DFT code, 4 runs (109 atoms): 433 to 1,234 s each on 16 vCPUs (AMD EPYC, Intel Xeon).", "RPBE single points that steer the search in the DFT code, 2 runs (109 atoms): 197 to 225 s each on 16 vCPUs (AMD EPYC, Intel Xeon)."]}